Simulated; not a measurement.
{"property": "binding energies and charge levels of a defect pair", "host": "diamond", "formula": "C", "space_group": "Fd-3m", "defect": "Si on a site of C next to Si on a site of C", "symbol": "Si_C–Si_C", "method": "The defects' values and the gaps are calculated by DFT, and not measured. The main ones are the hybrid HSE06's, with r²SCAN's beside them where those were obtained. The program is the DFT code, a plane-wave PAW code, at 420 eV, with one mean-value k-point in each supercell. In every functional the cell is held at r²SCAN's lattice, and the host's sites and the distances between them are r²SCAN's. At each charge r²SCAN relaxed many starts in the small cell (sites, bonds made or broken, spins and random moves), and the best of those in the main cell. HSE06 then relaxed the best few at the charges that might be stable, with further starts where a carrier might settle on one atom. In the main cell the lowest states' energies add r²SCAN's change from that k-point to a 2×2×2 mesh. Charged cells have Kumagai and Oba's correction (Phys. Rev. B 89, 195205), by our own code, with the static permittivity. Band edges are the perfect crystal's in the same functional, a hybrid's from a coarse mesh plus r²SCAN's change to a fine one, and they aren't shifted to the measured gap. As a check of the size, r²SCAN's lowest structures were relaxed again in the large cell. There is no spin–orbit coupling, dispersion term or vibrational energy. Each run's spin is collinear and fixed. Open shells with no net spin were tried only on dangling bonds in a covalent crystal, or where some moments had turned over by themselves. Holes on separate anions were mostly tried only with parallel spins, so their net spin is undecided.", "known_error": "Against 60 measured levels of pairs, most of them in Si and none a deep one in an oxide, this method's HSE06 missed by 0.09 eV on average and by at most 0.42, so close levels or spins may be in the wrong order, and 14 of the 60 came out metastable or at or beyond a band's edge. Against 18 measured binding energies HSE06 missed by 0.21 eV on average and by at most 0.74, nearly always binding too strongly. Other functionals' values weren't checked against measurements. Levels in wide-gap oxides and nitrides are probably less sure, since they move with the share of exact exchange. The large cell moved about 95% of r²SCAN's levels and bindings by 0.09 eV or less, though it tends to move a layered host's further. Searching 61 defects again, with three times the random moves, found a lower state in HSE06 for 5 of them, by 0.2 to 0.5 eV, and at 7 of 183 stable charges.", "definitions": "The two parts are nearest neighbours of their kinds of site, and an interstitial lies beside its partner or on an atom beside it. A binding energy is the separate parts' energy less the pair's, so it's positive where they attract. At a fixed charge the parts share it in the cheapest way that their counted states allow, which may leave a hole (h⁺) or an electron (e⁻) to the crystal. At a given Fermi level each has its own stable charge, and electrons come and go at that level. A neutral defect is the lowest of its neutral state and its charged ones with their carriers given to the crystal, at the band's edge or self-trapped. Each charge has the lowest sites, shape and spin that were found for it, so a level may join states on unlike sites. Levels are thermodynamic. Stable charges, structures and unlabelled values are HSE06's. A level at or just beyond an edge is of a localised state, and may lie inside the real gap, above all where HSE06's is too narrow. Another functional's values are for the same charges, from its own valence band, and may lie outside its own gap. They're left out where no such state was obtained in it, or its lowest isn't counted. A state isn't counted if a carrier has over 30% of its weight spread on the far half of the atoms, so shallow, hydrogen-like levels are missing, and such a donor or acceptor shows as charged across the gap. Nor is one in which the host breaks down at an extreme charge, by joining its anions with more holes than the parts bring or by further atoms leaving their sites, though most that have a milder charge's shape do count, as do most pairs with v_O at +2. Such states weren't searched in full. A state's energy is its cell's less the perfect cell's, with its electrons exchanged at the valence band's top and no reservoir for its atoms. Its nearest atoms are in Å from its middle. An atom's moment is the spin in its share of the cell, which can be a neighbour's dangling bond's. A small v is a vacancy.", "notes_with_values_in_HSE06_unless_they_name_another_method": [], "band_gap_eV": {"HSE06": 5.3, "r2SCAN": 4.36}, "binding_energies": {"at_fixed_charge": [{"reaction": "Si_C(0) + Si_C(0) + h⁺ → Si_C–Si_C(+1)", "binding_eV": {"HSE06": -2.6}}, {"reaction": "Si_C(0) + Si_C(0) → Si_C–Si_C(0)", "binding_eV": {"HSE06": -2.95, "r2SCAN": -3.01, "r2SCAN_in_the_large_cell": -2.97}}, {"reaction": "Si_C(0) + Si_C(0) + 2 e⁻ → Si_C–Si_C(-2)", "binding_eV": {"HSE06": -2.63}}], "by_fermi_level_in_HSE06": [{"fermi_level": "the valence band's top", "reaction": "Si_C(0) + Si_C(0) → Si_C–Si_C(+1) + e⁻", "binding_eV": {"HSE06": -2.6}}, {"fermi_level": "mid-gap", "reaction": "Si_C(0) + Si_C(0) → Si_C–Si_C(0)", "binding_eV": {"HSE06": -2.95}}, {"fermi_level": "the conduction band's bottom", "reaction": "Si_C(0) + Si_C(0) + 2 e⁻ → Si_C–Si_C(-2)", "binding_eV": {"HSE06": -2.63}}], "between_neutral_defects_in_HSE06": {"binding_eV": {"HSE06": -2.95}, "with_their_carriers_in_the_crystal": []}, "further_apart_in_r2SCAN": {"charge": 0, "about": "Some pairings beyond nearest neighbours, on the nearest pair's kinds of site, each relaxed once at its spin, with no search. A negative energy means that it's bound more strongly.", "pairings": [{"sites_apart_Å": 2.52, "energy_above_the_nearest_pair_eV": {"r2SCAN": -3.2}}, {"sites_apart_Å": 2.95, "energy_above_the_nearest_pair_eV": {"r2SCAN": -3.18}}, {"sites_apart_Å": 3.56, "energy_above_the_nearest_pair_eV": {"r2SCAN": -3.03}}]}}, "stable_charges_in_HSE06": [1, 0, -2], "charge_transition_levels": [{"transition": "(+1/0)", "above_valence_band_eV": {"HSE06": 0.36, "r2SCAN": 0.01, "r2SCAN_in_the_large_cell": 0.03}, "below_conduction_band_in_HSE06_eV": 4.95}, {"transition": "(0/-2)", "above_valence_band_eV": {"HSE06": 5.14, "r2SCAN": 4.53, "r2SCAN_in_the_large_cell": 4.51}, "below_conduction_band_in_HSE06_eV": 0.16}], "levels_of_metastable_charges_between": [{"transition": "(-1/-2)", "above_valence_band_eV": {"HSE06": 3.77}, "below_conduction_band_in_HSE06_eV": 1.54}], "parts_alone": {"Si_C": {"stable_charges_in_HSE06": [0], "charge_transition_levels": []}}, "states": [{"method": "HSE06, with r²SCAN's change to the finer mesh in its energy", "charge": 2, "stable_for_fermi_levels_eV": null, "net_spin_μB": 0, "structure": "One Si lies 0.31 Å from a 4-fold site of C, with 3 C at 1.70 Å and 1 Si at 2.17 Å. One Si lies 0.32 Å from a 4-fold site of C, with 3 C at 1.70 Å and 1 Si at 2.17 Å. Those two atoms are 2.17 Å apart.", "energy_eV": {"HSE06": -759.178}, "of_which_Kumagai_Oba_correction_eV": 1.434}, {"method": "HSE06, with r²SCAN's change to the finer mesh in its energy", "charge": 1, "stable_for_fermi_levels_eV": [0.0, 0.36], "net_spin_μB": 1, "structure": "One Si lies on a 4-fold site of C, with 3 C at 1.70 Å and 1 Si at 2.06 Å. One Si lies on a 4-fold site of C, with 3 C at 1.70 Å and 1 Si at 2.06 Å. Those two atoms are 2.06 Å apart. Its largest moments, in μB, are 0.23 on Si and 0.23 on Si.", "energy_eV": {"HSE06": -759.819}, "of_which_Kumagai_Oba_correction_eV": 0.444, "nearest_atoms": ["Si 0.59 0.60 0.60", "Si -0.59 -0.60 -0.60", "C 0.60 -1.46 -1.46", "C -0.60 1.46 1.46", "C 1.45 -0.60 1.45", "C 1.45 1.45 -0.60", "C -1.45 0.60 -1.45", "C -1.45 -1.45 0.60"]}, {"method": "HSE06, with r²SCAN's change to the finer mesh in its energy", "charge": 0, "stable_for_fermi_levels_eV": [0.36, 5.14], "net_spin_μB": 0, "structure": "One Si lies on a 4-fold site of C, with 3 C at 1.71 Å and 1 Si at 1.97 Å. One Si lies on a 4-fold site of C, with 3 C at 1.71 Å and 1 Si at 1.97 Å. Those two atoms are 1.97 Å apart.", "energy_eV": {"HSE06": -759.462}, "of_which_Kumagai_Oba_correction_eV": 0, "nearest_atoms": ["Si 0.57 -0.57 0.57", "Si -0.57 0.57 -0.57", "C -0.57 -1.47 1.47", "C -1.48 -0.57 -1.47", "C 0.57 1.48 -1.47", "C 1.47 0.57 1.47", "C 1.47 -1.47 -0.57", "C -1.47 1.47 0.57"]}, {"method": "HSE06, with r²SCAN's change to the finer mesh in its energy", "charge": -1, "stable_for_fermi_levels_eV": null, "net_spin_μB": 1, "structure": "One Si lies on a 4-fold site of C, with 5 C at 1.76 to 2.04 Å and 1 Si at 2.28 Å. One Si lies between the sites, with 7 C at 1.68 to 2.19 Å and 1 Si at 2.28 Å. Those two atoms are 2.28 Å apart. Of the host's other atoms, these have drawn apart: C–C from 1.54 to 2.26 Å and C–C from 1.54 to 2.43 Å. Its largest moments, in μB, are 0.39 on C and 0.31 on C.", "energy_eV": {"HSE06": -752.95}, "of_which_Kumagai_Oba_correction_eV": 0.162}, {"method": "HSE06, with r²SCAN's change to the finer mesh in its energy", "charge": -2, "stable_for_fermi_levels_eV": [5.14, 5.3], "net_spin_μB": 0, "structure": "One Si lies on a 4-fold site of C, with 5 C at 1.77 to 1.88 Å and 1 Si at 2.30 Å. One Si lies between the sites, with 7 C at 1.72 to 2.19 Å and 1 Si at 2.30 Å. A 4-fold site of C is empty, 1.31 Å from the Si and 1.03 Å from the Si. Those two atoms are 2.30 Å apart. Of the host's other atoms, these have drawn apart: C–C from 1.54 to 2.43 Å and C–C from 1.54 to 2.43 Å.", "energy_eV": {"HSE06": -749.181}, "of_which_Kumagai_Oba_correction_eV": 0.93, "nearest_atoms": ["Si -0.69 -0.69 0.70", "Si 0.57 0.57 -0.76", "C -1.13 0.67 -0.52", "C 0.67 -1.13 -0.52", "C 1.10 1.10 0.96", "C -1.82 -1.82 -0.05", "C -1.73 0.20 1.92", "C 0.20 -1.74 1.92", "C 2.04 0.36 -1.86", "C 0.36 2.04 -1.86", "C 1.15 1.15 -2.75"]}, {"method": "HSE06, with r²SCAN's change to the finer mesh in its energy", "charge": -3, "stable_for_fermi_levels_eV": null, "net_spin_μB": 1, "structure": "One Si lies 0.31 Å from a 4-fold site of C, with 6 C at 1.83 to 2.04 Å and 1 Si at 2.26 Å. One Si lies between the sites, with 7 C at 1.75 to 2.22 Å and 1 Si at 2.26 Å. A 4-fold site of C is empty, 1.24 Å from the Si and 1.04 Å from the Si. Those two atoms are 2.26 Å apart. Of the host's other atoms, these have drawn apart: C–C from 1.54 to 2.41 Å, C–C from 1.54 to 2.21 Å and C–C from 1.54 to 2.41 Å. Its largest moments, in μB, are 0.35 on C and 0.35 on C.", "energy_eV": {"HSE06": -742.748}, "of_which_Kumagai_Oba_correction_eV": 2.292}], "search": {"charges_tried": [-4, -3, -2, -1, 0, 1, 2, 3, 4], "r2SCAN_relaxations_in_the_small_cell": 399, "r2SCAN_relaxations_in_the_main_cell": 25, "HSE06_relaxations": 6}, "host_crystal": {"lattice": "relaxed in r²SCAN", "primitive_cell_Å": ["0.0000 1.7800 -1.7800", "-1.7800 -1.7800 0.0000", "0.0000 1.7800 1.7800"], "atoms_Å": ["C -1.3350 0.4450 -1.3350", "C -0.4450 1.3350 1.3350"], "static_permittivity_in_r2SCAN_xx_yy_zz": [5.8, 5.8, 5.8], "supercells": {"small": {"atoms": 96, "nearest_image_Å": 8.7}, "main": {"atoms": 216, "nearest_image_Å": 10.7, "matrix": [[-3, 0, 3], [-3, 0, -3], [-3, -6, -3]], "k_point": [0.23, -0.23, -0.25]}, "large": {"atoms": 512, "nearest_image_Å": 14.2}}}, "run_times": ["search of many r²SCAN relaxations, four at a time, in the small cell, 10 runs (96 atoms): 165 to 1,368 s each on 16 vCPUs (AMD EPYC, Intel Xeon).", "r²SCAN relaxation, in the main cell, 29 runs: 29 to 110 s each on 8 vCPUs (AMD EPYC).", "HSE06 band edges, in the primitive cell (2 atoms): 8 s on 32 vCPUs (AMD EPYC).", "r²SCAN band edges, in the primitive cell, 2 runs (2 atoms): 6 to 27 s each on 32 vCPUs (AMD EPYC).", "HSE06 relaxation, in the main cell, 7 runs: 4 to 14 s each on one H100.", "r²SCAN single point, in the main cell on 2×2×2 k-points, 17 runs: 30 to 94 s each on 16 vCPUs (AMD EPYC).", "r²SCAN single point, in the main cell, 6 runs: 22 to 65 s each on 8 vCPUs (AMD EPYC).", "r²SCAN relaxation, in the large cell: 44 s on 32 vCPUs (AMD EPYC).", "r²SCAN relaxation, in the large cell, 3 runs: 5 to 7 s each on one H100."]}